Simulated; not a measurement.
{"material": "amorphous Hf₀.₉Si₀.₁O₁.₄₅N₀.₃₆ on 4H-SiC", "family": "amorphous insulators on GaN and silicon carbide", "design": {"channel": "4H-SiC", "host": "Hf", "guest": "Si", "share": 0.1, "nitrogen": 0.2}, "what": "one periodic stack of amorphous Hf₀.₉Si₀.₁O₁.₄₅N₀.₃₆ and 4H-SiC(0001), with two interfaces", "formula": "Hf30C120H24N14O57Si123", "method": "Quenched from the melt with the learned potential PET-MAD, and partly relaxed in r²SCAN with the channel's inner planes held. The barriers use this stack's line-up, HSE06 edges for the channel, and dielectric-dependent PBE0 edges for the vibrating glass. The channel is two mirrored halves, whose backs are capped with hydrogen and face each other across a gap.", "check_against_measurements": {"summary": "Barriers for holes were compared with 18 photoemission values from three groups, mostly of simple oxides on GaN. A change of insulator within one group's values was 0.63 eV off, against 1.03 eV for predicting no change, but among the metal oxides alone it was hardly better than predicting no change. Barriers for electrons failed the same check (1.6 eV off, no better than no change), and oxynitrides, the interface's own dipole and the other properties are unchecked.", "properties": {"barrier for holes": {"bar": "missed, with an error in a change of 0.63 eV, where 0.5 was allowed and predicting no change gives 1.03", "least_change_taken_as_resolved": "0.65 eV"}}, "failed": {"barrier for electrons": "an error in a change of 1.63 eV, against a bar of 0.50 and 1.60 for predicting no change"}}, "known_limit": "Against 12 measured cases on GaN and SiC, ten of this method's conduction edges were within about 0.8 eV, as often high as low. MgO's was about 3 eV too low, and that of an oxide of Al and Ti 1.5 eV too high. So a change in the barrier for electrons between insulators was no better than predicting none.", "caveats": ["By our own rule, a cell is partly crystallised if its cations' strongest Bragg peak is over half a perfect crystal's. Glassy ones have 0.15 to 0.4 of it, and some lie between.", "The hybrid's gaps of these glasses can miss those of real films by about 2 eV either way. Silica's is 9.9 eV against a measured 8.9 (Afanas'ev and Stesmans, 2000), and MgO's barriers on GaN are 2.3 eV for holes and 0.1 for electrons, against a measured 1.2 and 2.8 (Supardan and colleagues, 2019)."], "against_photoemission": "This very pair wasn't compared. In the check's HfO₂ on 4H-SiC, the insulator's conduction edge over the channel's valence edge is 0.23 eV above one group's measured value, and the barrier for holes is 0.57 eV above one group's measured value. Nitrogen moves the valence edge, and this design may miss by another amount.", "quench_ps": 13.8, "partly_crystallised": false, "strongest_bragg_peak_of_the_cations": 0.242, "barriers_ev": {"electrons": -0.334, "holes": 2.137}, "r2scan_gap_at_one_k_point_ev": 1.801, "largest_force_left_ev_angstrom": 0.109, "structure_from_learned_potential": {"lattice_angstrom": [[9.228, 5.328, 0.0], [-9.228, 5.328, 0.0], [0.0, 0.0, 43.667]], "sites_fractional": [["Si", 0.0005, 0.504, 0.6271], ["Si", 0.1641, 0.8354, 0.6292], ["Si", 0.0006, 0.0046, 0.63], ["Si", 0.1642, 0.3332, 0.6252], ["Si", 0.3314, 0.6665, 0.6282], ["Si", 0.3355, 0.1701, 0.6267], ["Si", 0.4979, 0.5015, 0.6283], ["Si", 0.665, 0.8374, 0.6288], ["Si", 0.4971, 0.9991, 0.6286], ["Si", 0.6663, 0.335, 0.6283], ["Si", 0.8311, 0.6679, 0.6301], ["Si", 0.8346, 0.1714, 0.6288], ["C", 0.1672, 0.6706, 0.6137], ["C", 0.332, 0.0007, 0.6139], ["C", 0.1658, 0.1663, 0.6129], ["C", 0.3324, 0.5011, 0.6133], ["C", 0.4987, 0.8336, 0.6134], ["C", 0.5011, 0.3364, 0.613], ["C", 0.6657, 0.6697, 0.6147], ["C", 0.8335, 0.0026, 0.6145], ["C", 0.6652, 0.1673, 0.6146], ["C", 0.8324, 0.5026, 0.6139], ["C", 0.9973, 0.8356, 0.6148], ["C", 0.9987, 0.3359, 0.6124], ["Si", 0.1669, 0.6677, 0.5703], ["Si", 0.3329, 0.9997, 0.5704], ["Si", 0.166, 0.1657, 0.5698], ["Si", 0.3335, 0.5005, 0.57], ["Si", 0.4999, 0.8333, 0.5703], ["Si", 0.5005, 0.334, 0.57], ["Si", 0.6668, 0.6675, 0.5707], ["Si", 0.8335, 0.0002, 0.5707], ["Si", 0.6664, 0.1667, 0.5707], ["Si", 0.833, 0.5007, 0.5704], ["Si", 0.9992, 0.8337, 0.5709], ["Si", 0.9993, 0.3336, 0.5697], ["C", 0.1667, 0.5, 0.5556], ["C", 0.3333, 0.8333, 0.5556], ["C", 0.1667, 1.0, 0.5556], ["C", 0.3333, 0.3333, 0.5556], ["C", 0.5, 0.6667, 0.5556], ["C", 0.5, 0.1667, 0.5556], ["C", 0.6667, 0.5, 0.5556], ["C", 0.8333, 0.8333, 0.5556], ["C", 0.6667, 1.0, 0.5556], ["C", 0.8333, 0.3333, 0.5556], ["C", 0.0, 0.6667, 0.5556], ["C", 0.0, 0.1667, 0.5556], ["Si", 0.1667, 0.5, 0.5123], ["Si", 0.3333, 0.8333, 0.5123], ["Si", 0.1667, 1.0, 0.5123], ["Si", 0.3333, 0.3333, 0.5123], ["Si", 0.5, 0.6667, 0.5123], ["Si", 0.5, 0.1667, 0.5123], ["Si", 0.6667, 0.5, 0.5123], ["Si", 0.8333, 0.8333, 0.5123], ["Si", 0.6667, 1.0, 0.5123], ["Si", 0.8333, 0.3333, 0.5123], ["Si", 0.0, 0.6667, 0.5123], ["Si", 0.0, 0.1667, 0.5123], ["C", 0.1667, 0.6667, 0.4978], ["C", 0.3333, 0.0, 0.4978], ["C", 0.1667, 0.1667, 0.4978], ["C", 0.3333, 0.5, 0.4978], ["C", 0.5, 0.8333, 0.4978], ["C", 0.5, 0.3333, 0.4978], ["C", 0.6667, 0.6667, 0.4978], ["C", 0.8333, 0.0, 0.4978], ["C", 0.6667, 0.1667, 0.4978], ["C", 0.8333, 0.5, 0.4978], ["C", 0.0, 0.8333, 0.4978], ["C", 0.0, 0.3333, 0.4978], ["Si", 0.1667, 0.6667, 0.4546], ["Si", 0.3333, 0.0, 0.4546], ["Si", 0.1667, 0.1667, 0.4546], ["Si", 0.3333, 0.5, 0.4546], ["Si", 0.5, 0.8333, 0.4546], ["Si", 0.5, 0.3333, 0.4546], ["Si", 0.6667, 0.6667, 0.4546], ["Si", 0.8333, 0.0, 0.4546], ["Si", 0.6667, 0.1667, 0.4546], ["Si", 0.8333, 0.5, 0.4546], ["Si", 0.0, 0.8333, 0.4546], ["Si", 0.0, 0.3333, 0.4546], ["C", 1.0, 0.5, 0.4403], ["C", 0.1667, 0.8333, 0.4403], ["C", 0.0, 0.0, 0.4403], ["C", 0.1667, 0.3333, 0.4403], ["C", 0.3333, 0.6667, 0.4403], ["C", 0.3333, 0.1667, 0.4403], ["C", 0.5, 0.5, 0.4403], ["C", 0.6667, 0.8333, 0.4403], ["C", 0.5, 1.0, 0.4403], ["C", 0.6667, 0.3333, 0.4403], ["C", 0.8333, 0.6667, 0.4403], ["C", 0.8333, 0.1667, 0.4403], ["Si", 1.0, 0.5, 0.3969], ["Si", 0.1667, 0.8333, 0.3969], ["Si", 0.0, 0.0, 0.3969], ["Si", 0.1667, 0.3333, 0.3969], ["Si", 0.3333, 0.6667, 0.3969], ["Si", 0.3333, 0.1667, 0.3969], ["Si", 0.5, 0.5, 0.3969], ["Si", 0.6667, 0.8333, 0.3969], ["Si", 0.5, 1.0, 0.3969], ["Si", 0.6667, 0.3333, 0.3969], ["Si", 0.8333, 0.6667, 0.3969], ["Si", 0.8333, 0.1667, 0.3969], ["C", 0.1667, 0.6667, 0.3825], ["C", 0.3333, 0.0, 0.3825], ["C", 0.1667, 0.1667, 0.3825], ["C", 0.3333, 0.5, 0.3825], ["C", 0.5, 0.8333, 0.3825], ["C", 0.5, 0.3333, 0.3825], ["C", 0.6667, 0.6667, 0.3825], ["C", 0.8333, 0.0, 0.3825], ["C", 0.6667, 0.1667, 0.3825], ["C", 0.8333, 0.5, 0.3825], ["C", 0.0, 0.8333, 0.3825], ["C", 0.0, 0.3333, 0.3825], ["H", 0.1667, 0.6667, 0.358], ["H", 0.3333, 0.0, 0.358], ["H", 0.1667, 0.1667, 0.358], ["H", 0.3333, 0.5, 0.358], ["H", 0.5, 0.8333, 0.358], ["H", 0.5, 0.3333, 0.358], ["H", 0.6667, 0.6667, 0.358], ["H", 0.8333, 0.0, 0.358], ["H", 0.6667, 0.1667, 0.358], ["H", 0.8333, 0.5, 0.358], ["H", 0.0, 0.8333, 0.358], ["H", 0.0, 0.3333, 0.358], ["Si", 0.0022, 0.502, 0.0002], ["Si", 0.1658, 0.8316, 0.0019], ["Si", 0.0027, 0.9994, 0.9978], ["Si", 0.169, 0.334, 0.9991], ["Si", 0.3334, 0.6674, 0.0011], ["Si", 0.333, 0.1648, 0.0009], ["Si", 0.4993, 0.5004, 0.001], ["Si", 0.6649, 0.8306, 0.9998], ["Si", 0.5019, 0.0004, 0.001], ["Si", 0.6696, 0.3361, 0.9971], ["Si", 0.8299, 0.665, 0.9971], ["Si", 0.834, 0.1655, 0.9982], ["C", 0.1675, 0.6662, 0.0153], ["C", 0.3343, 0.0002, 0.015], ["C", 0.1666, 0.1665, 0.0139], ["C", 0.3317, 0.5001, 0.0147], ["C", 0.4997, 0.8327, 0.0151], ["C", 0.5016, 0.3324, 0.0137], ["C", 0.6656, 0.6664, 0.0145], ["C", 0.8349, 0.9996, 0.0125], ["C", 0.6698, 0.1695, 0.013], ["C", 0.8342, 0.5, 0.0135], ["C", 0.9978, 0.8329, 0.0135], ["C", 0.0004, 0.332, 0.0133], ["Si", 0.1666, 0.6663, 0.0581], ["Si", 0.3337, 0.0003, 0.058], ["Si", 0.1663, 0.1665, 0.0574], ["Si", 0.3328, 0.5, 0.0578], ["Si", 0.4999, 0.8329, 0.0579], ["Si", 0.501, 0.3332, 0.0573], ["Si", 0.6668, 0.6668, 0.0574], ["Si", 0.8339, 0.0, 0.0568], ["Si", 0.6679, 0.168, 0.057], ["Si", 0.8331, 0.4999, 0.0568], ["Si", 0.9987, 0.8332, 0.057], ["Si", 0.9997, 0.3327, 0.0571], ["C", 0.1667, 0.5, 0.072], ["C", 0.3333, 0.8333, 0.072], ["C", 0.1667, 1.0, 0.072], ["C", 0.3333, 0.3333, 0.072], ["C", 0.5, 0.6667, 0.072], ["C", 0.5, 0.1667, 0.072], ["C", 0.6667, 0.5, 0.072], ["C", 0.8333, 0.8333, 0.072], ["C", 0.6667, 1.0, 0.072], ["C", 0.8333, 0.3333, 0.072], ["C", 0.0, 0.6667, 0.072], ["C", 0.0, 0.1667, 0.072], ["Si", 0.1667, 0.5, 0.1153], ["Si", 0.3333, 0.8333, 0.1153], ["Si", 0.1667, 1.0, 0.1153], ["Si", 0.3333, 0.3333, 0.1153], ["Si", 0.5, 0.6667, 0.1153], ["Si", 0.5, 0.1667, 0.1153], ["Si", 0.6667, 0.5, 0.1153], ["Si", 0.8333, 0.8333, 0.1153], ["Si", 0.6667, 1.0, 0.1153], ["Si", 0.8333, 0.3333, 0.1153], ["Si", 0.0, 0.6667, 0.1153], ["Si", 0.0, 0.1667, 0.1153], ["C", 0.1667, 0.6667, 0.1298], ["C", 0.3333, 0.0, 0.1298], ["C", 0.1667, 0.1667, 0.1298], ["C", 0.3333, 0.5, 0.1298], ["C", 0.5, 0.8333, 0.1298], ["C", 0.5, 0.3333, 0.1298], ["C", 0.6667, 0.6667, 0.1298], ["C", 0.8333, 0.0, 0.1298], ["C", 0.6667, 0.1667, 0.1298], ["C", 0.8333, 0.5, 0.1298], ["C", 0.0, 0.8333, 0.1298], ["C", 0.0, 0.3333, 0.1298], ["Si", 0.1667, 0.6667, 0.173], ["Si", 0.3333, 0.0, 0.173], ["Si", 0.1667, 0.1667, 0.173], ["Si", 0.3333, 0.5, 0.173], ["Si", 0.5, 0.8333, 0.173], ["Si", 0.5, 0.3333, 0.173], ["Si", 0.6667, 0.6667, 0.173], ["Si", 0.8333, 0.0, 0.173], ["Si", 0.6667, 0.1667, 0.173], ["Si", 0.8333, 0.5, 0.173], ["Si", 0.0, 0.8333, 0.173], ["Si", 0.0, 0.3333, 0.173], ["C", 1.0, 0.5, 0.1873], ["C", 0.1667, 0.8333, 0.1873], ["C", 0.0, 0.0, 0.1873], ["C", 0.1667, 0.3333, 0.1873], ["C", 0.3333, 0.6667, 0.1873], ["C", 0.3333, 0.1667, 0.1873], ["C", 0.5, 0.5, 0.1873], ["C", 0.6667, 0.8333, 0.1873], ["C", 0.5, 1.0, 0.1873], ["C", 0.6667, 0.3333, 0.1873], ["C", 0.8333, 0.6667, 0.1873], ["C", 0.8333, 0.1667, 0.1873], ["Si", 1.0, 0.5, 0.2306], ["Si", 0.1667, 0.8333, 0.2306], ["Si", 0.0, 0.0, 0.2306], ["Si", 0.1667, 0.3333, 0.2306], ["Si", 0.3333, 0.6667, 0.2306], ["Si", 0.3333, 0.1667, 0.2306], ["Si", 0.5, 0.5, 0.2306], ["Si", 0.6667, 0.8333, 0.2306], ["Si", 0.5, 1.0, 0.2306], ["Si", 0.6667, 0.3333, 0.2306], ["Si", 0.8333, 0.6667, 0.2306], ["Si", 0.8333, 0.1667, 0.2306], ["C", 0.1667, 0.6667, 0.2451], ["C", 0.3333, 0.0, 0.2451], ["C", 0.1667, 0.1667, 0.2451], ["C", 0.3333, 0.5, 0.2451], ["C", 0.5, 0.8333, 0.2451], ["C", 0.5, 0.3333, 0.2451], ["C", 0.6667, 0.6667, 0.2451], ["C", 0.8333, 0.0, 0.2451], ["C", 0.6667, 0.1667, 0.2451], ["C", 0.8333, 0.5, 0.2451], ["C", 0.0, 0.8333, 0.2451], ["C", 0.0, 0.3333, 0.2451], ["H", 0.1667, 0.6667, 0.2696], ["H", 0.3333, 0.0, 0.2696], ["H", 0.1667, 0.1667, 0.2696], ["H", 0.3333, 0.5, 0.2696], ["H", 0.5, 0.8333, 0.2696], ["H", 0.5, 0.3333, 0.2696], ["H", 0.6667, 0.6667, 0.2696], ["H", 0.8333, 0.0, 0.2696], ["H", 0.6667, 0.1667, 0.2696], ["H", 0.8333, 0.5, 0.2696], ["H", 0.0, 0.8333, 0.2696], ["H", 0.0, 0.3333, 0.2696], ["O", 0.0189, 0.017, 0.9594], ["O", 0.6562, 0.0353, 0.841], ["Hf", 0.0554, 0.338, 0.8699], ["O", 0.3627, 0.8517, 0.7296], ["O", 0.1827, 0.3551, 0.7165], ["O", 0.0677, 0.8334, 0.9008], ["Si", 0.9154, 0.5585, 0.743], ["O", 0.4622, 0.4418, 0.85], ["Hf", 0.3746, 0.3307, 0.9338], ["O", 0.9192, 0.1838, 0.728], ["O", 0.1717, 0.0269, 0.721], ["O", 0.3486, 0.625, 0.8371], ["N", 0.3652, 0.1537, 0.9026], ["Hf", 0.4671, 0.8276, 0.6936], ["O", 0.8428, 0.4997, 0.912], ["O", 0.5091, 0.6803, 0.7249], ["O", 0.4854, 0.9818, 0.6658], ["O", 0.1675, 0.0504, 0.8422], ["N", 0.3661, 0.8542, 0.857], ["O", 0.7385, 0.7969, 0.8998], ["O", 0.673, 0.2449, 0.8803], ["O", 0.1579, 0.9554, 0.7866], ["N", 0.6759, 0.3445, 0.9566], ["Hf", 0.8214, 0.0144, 0.6958], ["Hf", 0.5088, 0.8441, 0.8207], ["O", 0.9595, 0.4416, 0.7288], ["O", 0.4436, 0.132, 0.842], ["N", 0.9744, 0.3295, 0.9132], ["O", 0.6273, 0.8677, 0.7809], ["O", 0.2111, 0.4512, 0.7766], ["Hf", 0.0156, 0.1709, 0.9317], ["O", 0.9492, 0.5344, 0.7793], ["O", 0.6436, 0.9759, 0.7213], ["Hf", 0.9907, 0.6501, 0.8811], ["O", 0.6409, 0.0163, 0.9069], ["O", 0.5067, 0.9956, 0.9639], ["O", 0.3321, 0.6688, 0.9619], ["N", 0.8486, 0.1811, 0.668], ["Hf", 0.2038, 0.1896, 0.692], ["O", 0.1576, 0.325, 0.6629], ["O", 0.1495, 0.8348, 0.6666], ["O", 0.4296, 0.6892, 0.8979], ["N", 0.0087, 0.0156, 0.6715], ["Hf", 0.3127, 0.2353, 0.8652], ["Hf", 0.548, 0.35, 0.7638], ["Si", 0.318, 0.6865, 0.8712], ["Hf", 0.6302, 0.6168, 0.8753], ["O", 0.6457, 0.8297, 0.9626], ["Si", 0.7312, 0.5131, 0.9385], ["O", 0.676, 0.3997, 0.8069], ["O", 0.5904, 0.4824, 0.9132], ["O", 0.1773, 0.3002, 0.8353], ["Hf", 0.6999, 0.2458, 0.8313], ["N", 0.177, 0.3374, 0.9584], ["N", 0.8124, 0.6573, 0.9595], ["N", 0.8242, 0.6632, 0.6704], ["N", 0.4743, 0.1416, 0.7525], ["Hf", 0.7671, 0.2709, 0.9239], ["O", 0.4412, 0.3716, 0.7255], ["O", 0.5007, 0.4998, 0.6659], ["O", 0.6388, 0.7775, 0.8455], ["O", 0.0589, 0.726, 0.8354], ["O", 0.7965, 0.6025, 0.8573], ["Hf", 0.7431, 0.952, 0.8759], ["O", 0.6639, 0.344, 0.6661], ["Hf", 0.0084, 0.354, 0.6903], ["O", 0.353, 0.8982, 0.916], ["O", 0.0261, 0.5102, 0.9628], ["Hf", 0.1383, 0.124, 0.8015], ["Hf", 0.475, 0.0541, 0.8835], ["O", 0.8174, 0.7366, 0.7896], ["Hf", 0.9956, 0.8254, 0.6942], ["N", 0.3976, 0.9126, 0.7928], ["Hf", 0.6919, 0.7492, 0.7566], ["Hf", 0.8633, 0.609, 0.811], ["Hf", 0.9614, 0.3004, 0.7659], ["Hf", 0.2732, 0.9561, 0.7487], ["O", 0.8413, 0.1668, 0.9593], ["O", 0.4791, 0.4855, 0.9642], ["O", 0.7499, 0.2001, 0.7837], ["Hf", 0.2181, 0.9628, 0.9309], ["O", 0.944, 0.1092, 0.882], ["O", 0.008, 0.5029, 0.6644], ["O", 0.3213, 0.1561, 0.9624], ["O", 0.1704, 0.8328, 0.965], ["O", 0.3388, 0.182, 0.6642], ["Hf", 0.1611, 0.5045, 0.934], ["Hf", 0.651, 0.4879, 0.6908], ["O", 0.9082, 0.3509, 0.8415], ["O", 0.5092, 0.5468, 0.7774], ["Hf", 0.2607, 0.9222, 0.8254], ["O", 0.3364, 0.6672, 0.6658], ["N", 0.2228, 0.3134, 0.8996], ["Hf", 0.3554, 0.4904, 0.7395], ["N", 0.734, 0.5062, 0.7381], ["O", 0.9814, 0.1476, 0.7868], ["O", 0.8371, 0.8551, 0.724], ["Hf", 0.5794, 0.0264, 0.7603], ["O", 0.3379, 0.2781, 0.7904], ["Hf", 0.3509, 0.464, 0.8114], ["O", 0.029, 0.7256, 0.7324], ["O", 0.6609, 0.8538, 0.6674], ["N", 0.1465, 0.573, 0.8845], ["Hf", 0.502, 0.8412, 0.9371]]}, "structure_after_r2scan": {"lattice_angstrom": [[9.228, 5.328, 0.0], [-9.228, 5.328, 0.0], [0.0, 0.0, 43.667]], "sites_fractional": [["Si", 0.0008, 0.5026, 0.6268], ["Si", 0.1645, 0.8342, 0.6288], ["Si", 0.0014, 0.0035, 0.6297], ["Si", 0.1649, 0.3325, 0.625], ["Si", 0.3315, 0.6655, 0.6278], ["Si", 0.3358, 0.1696, 0.6264], ["Si", 0.4984, 0.5004, 0.6278], ["Si", 0.6648, 0.836, 0.6281], ["Si", 0.497, 0.9984, 0.6283], ["Si", 0.6663, 0.3345, 0.6279], ["Si", 0.8312, 0.6663, 0.6297], ["Si", 0.8346, 0.1702, 0.6285], ["C", 0.1672, 0.6695, 0.6136], ["C", 0.3321, 0.0003, 0.6139], ["C", 0.1664, 0.1659, 0.6128], ["C", 0.3328, 0.5003, 0.6132], ["C", 0.4987, 0.833, 0.6132], ["C", 0.5013, 0.3356, 0.6128], ["C", 0.6658, 0.6688, 0.6144], ["C", 0.8338, 0.0015, 0.6144], ["C", 0.6652, 0.1667, 0.6145], ["C", 0.8328, 0.5014, 0.6137], ["C", 0.9978, 0.8344, 0.6146], ["C", 0.9993, 0.3351, 0.6123], ["Si", 0.1669, 0.6675, 0.5702], ["Si", 0.333, 0.9997, 0.5703], ["Si", 0.166, 0.1656, 0.5697], ["Si", 0.3336, 0.5003, 0.5699], ["Si", 0.4998, 0.8331, 0.5701], ["Si", 0.5004, 0.3338, 0.5699], ["Si", 0.6668, 0.6672, 0.5706], ["Si", 0.8336, 0.0, 0.5705], ["Si", 0.6664, 0.1666, 0.5705], ["Si", 0.8331, 0.5005, 0.5703], ["Si", 0.9991, 0.8335, 0.5707], ["Si", 0.9994, 0.3334, 0.5696], ["C", 0.1667, 0.5, 0.5556], ["C", 0.3333, 0.8333, 0.5556], ["C", 0.1667, 1.0, 0.5556], ["C", 0.3333, 0.3333, 0.5556], ["C", 0.5, 0.6667, 0.5556], ["C", 0.5, 0.1667, 0.5556], ["C", 0.6667, 0.5, 0.5556], ["C", 0.8333, 0.8333, 0.5556], ["C", 0.6667, 1.0, 0.5556], ["C", 0.8333, 0.3333, 0.5556], ["C", 0.0, 0.6667, 0.5556], ["C", 0.0, 0.1667, 0.5556], ["Si", 0.1667, 0.5, 0.5123], ["Si", 0.3333, 0.8333, 0.5123], ["Si", 0.1667, 1.0, 0.5123], ["Si", 0.3333, 0.3333, 0.5123], ["Si", 0.5, 0.6667, 0.5123], ["Si", 0.5, 0.1667, 0.5123], ["Si", 0.6667, 0.5, 0.5123], ["Si", 0.8333, 0.8333, 0.5123], ["Si", 0.6667, 1.0, 0.5123], ["Si", 0.8333, 0.3333, 0.5123], ["Si", 0.0, 0.6667, 0.5123], ["Si", 0.0, 0.1667, 0.5123], ["C", 0.1667, 0.6667, 0.4978], ["C", 0.3333, 0.0, 0.4978], ["C", 0.1667, 0.1667, 0.4978], ["C", 0.3333, 0.5, 0.4978], ["C", 0.5, 0.8333, 0.4978], ["C", 0.5, 0.3333, 0.4978], ["C", 0.6667, 0.6667, 0.4978], ["C", 0.8333, 0.0, 0.4978], ["C", 0.6667, 0.1667, 0.4978], ["C", 0.8333, 0.5, 0.4978], ["C", 0.0, 0.8333, 0.4978], ["C", 0.0, 0.3333, 0.4978], ["Si", 0.1667, 0.6667, 0.4546], ["Si", 0.3333, 0.0, 0.4546], ["Si", 0.1667, 0.1667, 0.4546], ["Si", 0.3333, 0.5, 0.4546], ["Si", 0.5, 0.8333, 0.4546], ["Si", 0.5, 0.3333, 0.4546], ["Si", 0.6667, 0.6667, 0.4546], ["Si", 0.8333, 0.0, 0.4546], ["Si", 0.6667, 0.1667, 0.4546], ["Si", 0.8333, 0.5, 0.4546], ["Si", 0.0, 0.8333, 0.4546], ["Si", 0.0, 0.3333, 0.4546], ["C", 1.0, 0.5, 0.4403], ["C", 0.1667, 0.8333, 0.4403], ["C", 0.0, 0.0, 0.4403], ["C", 0.1667, 0.3333, 0.4403], ["C", 0.3333, 0.6667, 0.4403], ["C", 0.3333, 0.1667, 0.4403], ["C", 0.5, 0.5, 0.4403], ["C", 0.6667, 0.8333, 0.4403], ["C", 0.5, 1.0, 0.4403], ["C", 0.6667, 0.3333, 0.4403], ["C", 0.8333, 0.6667, 0.4403], ["C", 0.8333, 0.1667, 0.4403], ["Si", 1.0, 0.5, 0.3969], ["Si", 0.1667, 0.8333, 0.3969], ["Si", 0.0, 0.0, 0.3969], ["Si", 0.1667, 0.3333, 0.3969], ["Si", 0.3333, 0.6667, 0.3969], ["Si", 0.3333, 0.1667, 0.3969], ["Si", 0.5, 0.5, 0.3969], ["Si", 0.6667, 0.8333, 0.3969], ["Si", 0.5, 1.0, 0.3969], ["Si", 0.6667, 0.3333, 0.3969], ["Si", 0.8333, 0.6667, 0.3969], ["Si", 0.8333, 0.1667, 0.3969], ["C", 0.1667, 0.6667, 0.3825], ["C", 0.3333, 0.0, 0.3825], ["C", 0.1667, 0.1667, 0.3825], ["C", 0.3333, 0.5, 0.3825], ["C", 0.5, 0.8333, 0.3825], ["C", 0.5, 0.3333, 0.3825], ["C", 0.6667, 0.6667, 0.3825], ["C", 0.8333, 0.0, 0.3825], ["C", 0.6667, 0.1667, 0.3825], ["C", 0.8333, 0.5, 0.3825], ["C", 0.0, 0.8333, 0.3825], ["C", 0.0, 0.3333, 0.3825], ["H", 0.1667, 0.6667, 0.358], ["H", 0.3333, 0.0, 0.358], ["H", 0.1667, 0.1667, 0.358], ["H", 0.3333, 0.5, 0.358], ["H", 0.5, 0.8333, 0.358], ["H", 0.5, 0.3333, 0.358], ["H", 0.6667, 0.6667, 0.358], ["H", 0.8333, 0.0, 0.358], ["H", 0.6667, 0.1667, 0.358], ["H", 0.8333, 0.5, 0.358], ["H", 0.0, 0.8333, 0.358], ["H", 0.0, 0.3333, 0.358], ["Si", 0.002, 0.5005, 0.0005], ["Si", 0.1657, 0.8304, 0.0018], ["Si", 0.0016, 0.9982, 0.9986], ["Si", 0.1688, 0.3326, 0.9992], ["Si", 0.3337, 0.6664, 0.0011], ["Si", 0.3323, 0.1629, 0.0009], ["Si", 0.4991, 0.4987, 0.0008], ["Si", 0.6656, 0.8297, 0.0003], ["Si", 0.5013, 0.9985, 0.0006], ["Si", 0.6696, 0.3348, 0.9972], ["Si", 0.8304, 0.664, 0.9971], ["Si", 0.834, 0.1644, 0.9985], ["C", 0.1675, 0.6653, 0.0151], ["C", 0.3345, 0.9988, 0.0148], ["C", 0.1667, 0.1655, 0.014], ["C", 0.3323, 0.4994, 0.0145], ["C", 0.4998, 0.8319, 0.015], ["C", 0.5012, 0.331, 0.0135], ["C", 0.6658, 0.6649, 0.0144], ["C", 0.8344, 0.9987, 0.013], ["C", 0.6688, 0.1676, 0.0127], ["C", 0.8344, 0.4991, 0.0135], ["C", 0.9982, 0.8318, 0.0135], ["C", 0.0003, 0.331, 0.0134], ["Si", 0.1667, 0.6662, 0.0581], ["Si", 0.3337, 0.0001, 0.0579], ["Si", 0.1664, 0.1664, 0.0574], ["Si", 0.3328, 0.4999, 0.0578], ["Si", 0.4996, 0.8326, 0.0579], ["Si", 0.5008, 0.3329, 0.0573], ["Si", 0.6666, 0.6664, 0.0574], ["Si", 0.8338, 0.9998, 0.0571], ["Si", 0.6676, 0.1676, 0.0569], ["Si", 0.8331, 0.4997, 0.0569], ["Si", 0.9988, 0.8329, 0.0571], ["Si", 0.9998, 0.3326, 0.0572], ["C", 0.1667, 0.5, 0.072], ["C", 0.3333, 0.8333, 0.072], ["C", 0.1667, 1.0, 0.072], ["C", 0.3333, 0.3333, 0.072], ["C", 0.5, 0.6667, 0.072], ["C", 0.5, 0.1667, 0.072], ["C", 0.6667, 0.5, 0.072], ["C", 0.8333, 0.8333, 0.072], ["C", 0.6667, 1.0, 0.072], ["C", 0.8333, 0.3333, 0.072], ["C", 0.0, 0.6667, 0.072], ["C", 0.0, 0.1667, 0.072], ["Si", 0.1667, 0.5, 0.1153], ["Si", 0.3333, 0.8333, 0.1153], ["Si", 0.1667, 1.0, 0.1153], ["Si", 0.3333, 0.3333, 0.1153], ["Si", 0.5, 0.6667, 0.1153], ["Si", 0.5, 0.1667, 0.1153], ["Si", 0.6667, 0.5, 0.1153], ["Si", 0.8333, 0.8333, 0.1153], ["Si", 0.6667, 1.0, 0.1153], ["Si", 0.8333, 0.3333, 0.1153], ["Si", 0.0, 0.6667, 0.1153], ["Si", 0.0, 0.1667, 0.1153], ["C", 0.1667, 0.6667, 0.1298], ["C", 0.3333, 0.0, 0.1298], ["C", 0.1667, 0.1667, 0.1298], ["C", 0.3333, 0.5, 0.1298], ["C", 0.5, 0.8333, 0.1298], ["C", 0.5, 0.3333, 0.1298], ["C", 0.6667, 0.6667, 0.1298], ["C", 0.8333, 0.0, 0.1298], ["C", 0.6667, 0.1667, 0.1298], ["C", 0.8333, 0.5, 0.1298], ["C", 0.0, 0.8333, 0.1298], ["C", 0.0, 0.3333, 0.1298], ["Si", 0.1667, 0.6667, 0.173], ["Si", 0.3333, 0.0, 0.173], ["Si", 0.1667, 0.1667, 0.173], ["Si", 0.3333, 0.5, 0.173], ["Si", 0.5, 0.8333, 0.173], ["Si", 0.5, 0.3333, 0.173], ["Si", 0.6667, 0.6667, 0.173], ["Si", 0.8333, 0.0, 0.173], ["Si", 0.6667, 0.1667, 0.173], ["Si", 0.8333, 0.5, 0.173], ["Si", 0.0, 0.8333, 0.173], ["Si", 0.0, 0.3333, 0.173], ["C", 1.0, 0.5, 0.1873], ["C", 0.1667, 0.8333, 0.1873], ["C", 0.0, 0.0, 0.1873], ["C", 0.1667, 0.3333, 0.1873], ["C", 0.3333, 0.6667, 0.1873], ["C", 0.3333, 0.1667, 0.1873], ["C", 0.5, 0.5, 0.1873], ["C", 0.6667, 0.8333, 0.1873], ["C", 0.5, 1.0, 0.1873], ["C", 0.6667, 0.3333, 0.1873], ["C", 0.8333, 0.6667, 0.1873], ["C", 0.8333, 0.1667, 0.1873], ["Si", 1.0, 0.5, 0.2306], ["Si", 0.1667, 0.8333, 0.2306], ["Si", 0.0, 0.0, 0.2306], ["Si", 0.1667, 0.3333, 0.2306], ["Si", 0.3333, 0.6667, 0.2306], ["Si", 0.3333, 0.1667, 0.2306], ["Si", 0.5, 0.5, 0.2306], ["Si", 0.6667, 0.8333, 0.2306], ["Si", 0.5, 1.0, 0.2306], ["Si", 0.6667, 0.3333, 0.2306], ["Si", 0.8333, 0.6667, 0.2306], ["Si", 0.8333, 0.1667, 0.2306], ["C", 0.1667, 0.6667, 0.2451], ["C", 0.3333, 0.0, 0.2451], ["C", 0.1667, 0.1667, 0.2451], ["C", 0.3333, 0.5, 0.2451], ["C", 0.5, 0.8333, 0.2451], ["C", 0.5, 0.3333, 0.2451], ["C", 0.6667, 0.6667, 0.2451], ["C", 0.8333, 0.0, 0.2451], ["C", 0.6667, 0.1667, 0.2451], ["C", 0.8333, 0.5, 0.2451], ["C", 0.0, 0.8333, 0.2451], ["C", 0.0, 0.3333, 0.2451], ["H", 0.1667, 0.6667, 0.2696], ["H", 0.3333, 0.0, 0.2696], ["H", 0.1667, 0.1667, 0.2696], ["H", 0.3333, 0.5, 0.2696], ["H", 0.5, 0.8333, 0.2696], ["H", 0.5, 0.3333, 0.2696], ["H", 0.6667, 0.6667, 0.2696], ["H", 0.8333, 0.0, 0.2696], ["H", 0.6667, 0.1667, 0.2696], ["H", 0.8333, 0.5, 0.2696], ["H", 0.0, 0.8333, 0.2696], ["H", 0.0, 0.3333, 0.2696], ["O", 0.013, 0.0159, 0.9602], ["O", 0.6635, 0.0295, 0.8403], ["Hf", 0.0629, 0.3342, 0.8696], ["O", 0.3681, 0.8485, 0.7294], ["O", 0.1855, 0.3567, 0.7165], ["O", 0.0783, 0.8316, 0.9004], ["Si", 0.9185, 0.5562, 0.743], ["O", 0.4677, 0.4367, 0.8496], ["Hf", 0.3813, 0.3263, 0.9337], ["O", 0.9242, 0.1793, 0.7269], ["O", 0.177, 0.0254, 0.7207], ["O", 0.353, 0.6181, 0.837], ["N", 0.3765, 0.1499, 0.9023], ["Hf", 0.4699, 0.8258, 0.6925], ["O", 0.8484, 0.4984, 0.9122], ["O", 0.5162, 0.6752, 0.7242], ["O", 0.4864, 0.9801, 0.6655], ["O", 0.1766, 0.0448, 0.842], ["N", 0.3745, 0.8487, 0.8564], ["O", 0.7435, 0.7934, 0.8996], ["O", 0.6831, 0.2411, 0.8799], ["O", 0.1652, 0.9496, 0.7863], ["N", 0.6774, 0.3429, 0.9566], ["Hf", 0.8218, 0.0101, 0.695], ["Hf", 0.5171, 0.8375, 0.8199], ["O", 0.9581, 0.4358, 0.7288], ["O", 0.4527, 0.1261, 0.8416], ["N", 0.9784, 0.3258, 0.9126], ["O", 0.6324, 0.8615, 0.78], ["O", 0.2132, 0.4441, 0.7767], ["Hf", 0.0176, 0.1675, 0.9322], ["O", 0.9549, 0.5355, 0.7791], ["O", 0.6457, 0.9737, 0.7204], ["Hf", 0.9973, 0.6479, 0.881], ["O", 0.6473, 0.01, 0.9065], ["O", 0.5037, 0.9896, 0.9633], ["O", 0.3332, 0.6665, 0.9618], ["N", 0.8503, 0.1783, 0.6678], ["Hf", 0.2041, 0.1875, 0.6919], ["O", 0.1571, 0.3213, 0.6627], ["O", 0.1498, 0.8325, 0.6662], ["O", 0.4374, 0.6835, 0.8974], ["N", 0.0103, 0.0131, 0.6712], ["Hf", 0.32, 0.2298, 0.865], ["Hf", 0.5519, 0.3449, 0.7642], ["Si", 0.3243, 0.6811, 0.8711], ["Hf", 0.6342, 0.6127, 0.8752], ["O", 0.6498, 0.8288, 0.963], ["Si", 0.7356, 0.5115, 0.9387], ["O", 0.6828, 0.3943, 0.8068], ["O", 0.5962, 0.4806, 0.913], ["O", 0.1816, 0.2916, 0.8349], ["Hf", 0.7084, 0.2401, 0.8308], ["N", 0.1771, 0.3355, 0.9583], ["N", 0.8167, 0.6565, 0.9593], ["N", 0.8243, 0.6617, 0.67], ["N", 0.4794, 0.1385, 0.7523], ["Hf", 0.7748, 0.2715, 0.924], ["O", 0.4432, 0.3674, 0.726], ["O", 0.502, 0.4979, 0.6655], ["O", 0.6452, 0.772, 0.845], ["O", 0.0658, 0.7204, 0.8354], ["O", 0.8027, 0.6014, 0.8577], ["Hf", 0.7505, 0.9483, 0.8755], ["O", 0.6642, 0.3452, 0.6658], ["Hf", 0.0093, 0.3522, 0.6897], ["O", 0.3583, 0.8894, 0.9147], ["O", 0.0248, 0.5052, 0.9629], ["Hf", 0.1439, 0.1168, 0.8014], ["Hf", 0.4846, 0.05, 0.8828], ["O", 0.8203, 0.7293, 0.7898], ["Hf", 0.9972, 0.8219, 0.6938], ["N", 0.4047, 0.9066, 0.7924], ["Hf", 0.6967, 0.7405, 0.7561], ["Hf", 0.8686, 0.6043, 0.8114], ["Hf", 0.9683, 0.2947, 0.7649], ["Hf", 0.2772, 0.9523, 0.7478], ["O", 0.8426, 0.1665, 0.9595], ["O", 0.4808, 0.4822, 0.9638], ["O", 0.7564, 0.1943, 0.7827], ["Hf", 0.2307, 0.9585, 0.9305], ["O", 0.9501, 0.1059, 0.8815], ["O", 0.0078, 0.5, 0.6642], ["O", 0.3211, 0.1515, 0.9622], ["O", 0.1715, 0.8302, 0.9648], ["O", 0.3372, 0.1804, 0.664], ["Hf", 0.1622, 0.5023, 0.9348], ["Hf", 0.6514, 0.4876, 0.6905], ["O", 0.9167, 0.3459, 0.8405], ["O", 0.5104, 0.5417, 0.7774], ["Hf", 0.2676, 0.9151, 0.8251], ["O", 0.3368, 0.6651, 0.6655], ["N", 0.229, 0.3056, 0.8992], ["Hf", 0.3594, 0.4885, 0.7394], ["N", 0.737, 0.5079, 0.7382], ["O", 0.9904, 0.142, 0.7852], ["O", 0.8401, 0.8514, 0.7237], ["Hf", 0.5831, 0.0206, 0.7595], ["O", 0.3435, 0.2709, 0.7906], ["Hf", 0.3539, 0.4572, 0.8113], ["O", 0.0325, 0.7216, 0.7316], ["O", 0.6612, 0.8516, 0.6667], ["N", 0.1525, 0.5683, 0.8845], ["Hf", 0.5071, 0.8364, 0.9371]]}, "definitions": "The barrier for holes is the channel's valence edge less the insulator's, and that for electrons is the insulator's conduction edge less the channel's. By our own rule, the glass's valence edge passes over one filled level for every 20 anions, which in oxides usually puts it 0.2 to 0.7 eV under the highest, and with nitrogen can put it further. Its conduction edge passes over up to as many empty levels that are spread over fewer than ten atoms.", "run_times": ["r²SCAN and HSE06 on the channel's crystal (8 atoms): 8 s on 16 vCPUs (Intel Xeon).", "melt, quench and vibrations of the glass with PET-MAD, 6 runs (107 atoms): 871 to 2,624 s each on 4 vCPUs (AMD EPYC, Intel Xeon).", "r²SCAN relaxation of the glass in the DFT code, 6 runs (107 atoms): 244 to 1,054 s each on 16 vCPUs (AMD EPYC, Intel Xeon).", "levels of the glass in the DFT code, once with HSE06 and twice with dielectric-dependent PBE0, 6 runs (107 atoms): 476 to 722 s each on 16 vCPUs (AMD EPYC, Intel Xeon).", "melt and quench of the insulator on the channel with PET-MAD, 10 runs (272 atoms): 1,197 to 1,606 s each on 16 vCPUs (AMD EPYC).", "r²SCAN relaxation of the stack in the DFT code, 10 runs (368 atoms): 251 to 639 s each on 16 vCPUs (Intel Xeon)."]}